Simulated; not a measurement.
{"formula": "HfZr4Co5", "space_group": "P4/mmm", "property": "Bader charges", "method": {"name": "r²SCAN, with Bader's analysis of the density", "program": "our DFT code", "known_error": "In our tests on over 100 crystals, our DFT code's and VASP's mean charges of an element differed by 0.01 e in the median, and by about 0.3 e at most, in perchlorates, where our DFT code's match a calculation with all the electrons."}, "notes": ["A Bader charge is not an oxidation state: in a salt it's usually smaller, and in an alloy it also counts how the atoms share the space.", "Our own script averages the atoms' charges, and gives any maximum of the density on a bond between two like atoms of a non-metal or metalloid to those atoms.", "Electrons between the atoms, as in an electride, count as an atom's unless the density has a maximum there.", "The values leave out spin–orbit coupling.", "The remaining notes are on the crystal's structure and ground state.", "r²SCAN puts the magnetic metals Cr, Fe and Co too low in energy beside many of their compounds, so one that has been made can seem unstable, most of all where that element is among its competing phases.", "r²SCAN can give a metal moments that are too large, or that the real one lacks, and can choose the wrong order."], "structure": {"cell": {"a": 3.201, "c": 15.995}, "sites": [["Hf", "1a", 0, 0, 0], ["Zr", "2g", 0, 0, 0.1989], ["Zr", "2g", 0, 0, 0.3997], ["Co", "1d", 0.5, 0.5, 0.5], ["Co", "2h", 0.5, 0.5, 0.0973], ["Co", "2h", 0.5, 0.5, 0.2989]], "relaxed_in": "r²SCAN", "starting_structure": "a calculated one from the Alexandria database"}, "values": {"mean_charges_e": {"Hf": 1.36, "Zr": 1.36, "Co": -1.36}, "mean_basin_volumes_Å3": {"Hf": 14.3, "Zr": 14.4, "Co": 18.4}}, "ground_state": {"method": "r²SCAN", "program": "our DFT code", "energy_above_hull_meV_per_atom": 1, "magnetic_order": "ferromagnetic"}, "run_times": {"this_property": ["Our DFT code, r²SCAN single point with Bader charges (10 atoms, 512 k-points, spin-polarised): 77 s on 4 vCPUs (AMD EPYC)."]}}